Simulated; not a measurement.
{"material": "V(110) on CaO(110) (rock salt structure)", "family": "metal films on oxides and halides", "design": {"metal": "V(110)", "substrate": "CaO(110)"}, "interface": "V(110) on CaO(110) (rock salt structure)", "metal_structure": "bcc", "model": "A clean film on a clean face, at 0 K. It is strained to a common cell with at least six of its atoms to a layer, and never to a smaller one or a multiple of that, even where the two lattices match, so it usually meets the face at many different sites. The work of adhesion is the work to part them, or twice the metal's surface energy if that is less. The contact angle follows from it by the Young–Dupré equation.", "method": "r²SCAN+rVV10 with PAW at 450 eV, in the DFT code. The learned potential PET-MAD searched for the face's reconstruction and the film's placing, and DFT relaxed the lowest that it found, with the ceramic's lower half held and the film's outer layers rigid. There is no dipole correction. Each material's crystal and surface energy, and an insulator's band edges, were calculated once beforehand, and aren't among this design's timed runs.", "check_against_measurements": {"summary": "The work of adhesion was compared with published wetting, mostly read at second hand (Harding 1970, Ogino 1973, Li 1992, Gladkikh 2015, and others). Nearly all is of liquid drops, whose works were divided by 0.78, the median ratio of the liquids' measured tensions to the calculated surface energies. On 46 pairs, changes were 0.73 J/m² off, against 0.84 for predicting none, but changes of substrate alone were no better than predicting none, and Fe, Co and Ni on silica came out about 1 J/m² too low. So the least change is supported only for a change of metal. A single contact angle, fitted to all pairs, does better, at 0.60. Pairs that reacted in the laboratory were left out, though some are allowed here, such as Ti on MgO. The angle was not scored, and the height and the barrier are unchecked. Three pairs that were found later, on Y₂O₃ and BaTiO₃, were missed by 0.4 to 0.6 J/m², and leave those figures nearly as they are. Only 16 of the listed crystals were compared, so the rest are unchecked, as are films of Sb, Bi and compounds.", "properties": {"work of adhesion": {"bar": "missed, with an error in a change of 0.73 J/m² where at most 0.45 was allowed, and 73% of signs right where 80% were needed", "least_change_taken_as_resolved": "0.8 J/m²"}}, "failed": {"a work of adhesion's change between two substrates": "an error in a change of 0.68 J/m², against a bar of 0.45 and 0.60 for predicting no change"}}, "work_of_adhesion_J_per_m2": 2.47, "work_to_part_J_per_m2": 2.47, "work_to_part_before_sides_relax_J_per_m2": 3.38, "work_to_part_by_PET_MAD_J_per_m2": 2.15, "given_back_as_sides_relax_J_per_m2": {"film": 0.73, "ceramic": 0.17}, "contact_angle_degrees": 99, "metal_surface_energy_J_per_m2": 2.92, "ceramic_surface_energy_mean_of_both_faces_J_per_m2": 1.89, "first_layer_above_highest_ceramic_atom_angstrom": 2.16, "first_layer_to_nearest_ceramic_atom": {"V–Ca": {"least_angstrom": 2.71, "mean_angstrom": 3.08, "film_atoms": 8, "film_atoms_near_the_least": 3, "near_means_within_angstrom": 0.35}, "V–O": {"least_angstrom": 1.92, "mean_angstrom": 2.86, "film_atoms": 8, "film_atoms_near_the_least": 3, "near_means_within_angstrom": 0.35}}, "in_the_top_angstrom_of_a_cell_of_the_bare_face": "1 Ca and 1 O", "area_angstrom2": 48.5, "film_principal_strains": [-0.0164, -0.0164], "angle_as_laid_between_film_shortest_in_plane_bond_and_face_shortest_repeat_degrees": 0.0, "k_mesh": [4, 3, 1], "electron_barrier_with_HSE06_edges_eV": 1.28, "ceramic_HSE06_gap_on_its_mesh_eV": 5.31, "barrier_range_over_the_middle_atoms_eV": 0.39, "barrier_definition": "The bulk's HSE06 conduction edge, lined up on the electrostatic potential at the slab's middle atoms, less the slab's r²SCAN+rVV10 Fermi level. The range is the span of those atoms' line-ups. That span is between single sites of a thin, relaxed slab, and isn't the mean's error. In 173 test designs the innermost atoms alone moved the mean by at most about 0.25 eV.", "bulk_HSE06_and_r2SCAN_edges_seconds_on_16_CPUs": 8, "structure_relaxed_by_PET_MAD": {"cell_angstrom": [[3.38, 4.78, 0.0], [-6.76, 4.78, 0.0], [0.0, 0.0, 26.426]], "elements": ["Ca", "Ca", "Ca", "O", "O", "O", "Ca", "Ca", "Ca", "O", "O", "O", "Ca", "Ca", "Ca", "O", "O", "O", "Ca", "Ca", "Ca", "O", "O", "O", "Ca", "Ca", "Ca", "O", "O", "O", "V", "V", "V", "V", "V", "V", "V", "V", "V", "V", "V", "V", "V", "V", "V", "V", "V", "V", "V", "V", "V", "V", "V", "V", "V", "V", "V", "V", "V", "V", "V", "V"], "positions_angstrom": [[-1.693, 7.17, 5.5], [1.687, 2.391, 5.5], [-1.693, 2.391, 5.5], [-1.689, 4.779, 5.531], [-5.069, 4.779, 5.531], [1.691, 4.779, 5.531], [-3.379, 4.778, 7.042], [-3.379, 9.558, 7.042], [0.001, 4.778, 7.042], [-3.38, 7.17, 7.043], [-0.001, 2.39, 7.043], [-0.001, 7.17, 7.043], [-1.69, 7.17, 8.796], [1.69, 2.39, 8.796], [-1.69, 2.39, 8.796], [-1.69, 4.78, 8.796], [-5.07, 4.78, 8.796], [1.69, 4.78, 8.796], [-3.378, 4.782, 10.469], [-6.762, 4.781, 10.481], [0.0, 4.784, 10.482], [-3.374, 7.165, 10.465], [-0.002, 2.392, 10.467], [-0.012, 7.178, 10.466], [-1.694, 7.173, 12.076], [1.696, 2.376, 12.061], [-1.698, 2.408, 12.063], [-1.753, 4.786, 12.317], [-5.019, 4.784, 12.319], [1.688, 4.785, 12.129], [-3.383, 11.958, 14.685], [-2.459, 9.563, 14.12], [-6.774, 14.34, 14.082], [-6.0, 11.904, 14.742], [-5.082, 9.56, 14.019], [-0.769, 11.998, 14.741], [-8.453, 11.949, 14.808], [-4.322, 14.345, 14.116], [-2.538, 13.141, 16.601], [-1.721, 10.761, 16.607], [-5.948, 15.504, 16.634], [-5.064, 13.136, 16.61], [-4.246, 10.762, 16.602], [-3.373, 8.388, 16.642], [-7.598, 13.172, 16.636], [-6.791, 10.734, 16.644], [-3.399, 11.951, 18.822], [-2.554, 9.561, 18.822], [-6.779, 14.341, 18.822], [-5.934, 11.951, 18.822], [-5.089, 9.561, 18.822], [-0.864, 11.951, 18.822], [-8.468, 11.951, 18.822], [-4.244, 14.341, 18.822], [-2.554, 13.146, 20.926], [-1.709, 10.756, 20.926], [-5.934, 15.536, 20.926], [-5.089, 13.146, 20.926], [-4.244, 10.756, 20.926], [-3.399, 8.366, 20.926], [-7.624, 13.146, 20.926], [-6.779, 10.756, 20.926]]}, "structure_relaxed_by_DFT": {"cell_angstrom": [[3.38, 4.78, 0.0], [-6.76, 4.78, 0.0], [0.0, 0.0, 26.426]], "elements": ["Ca", "Ca", "Ca", "O", "O", "O", "Ca", "Ca", "Ca", "O", "O", "O", "Ca", "Ca", "Ca", "O", "O", "O", "Ca", "Ca", "Ca", "O", "O", "O", "Ca", "Ca", "Ca", "O", "O", "O", "V", "V", "V", "V", "V", "V", "V", "V", "V", "V", "V", "V", "V", "V", "V", "V", "V", "V", "V", "V", "V", "V", "V", "V", "V", "V", "V", "V", "V", "V", "V", "V"], "positions_angstrom": [[-1.693, 7.17, 5.5], [1.687, 2.391, 5.5], [-1.693, 2.391, 5.5], [-1.689, 4.779, 5.531], [-5.069, 4.779, 5.531], [1.691, 4.779, 5.531], [-3.379, 4.778, 7.042], [-3.379, 9.558, 7.042], [0.001, 4.778, 7.042], [-3.38, 7.17, 7.043], [-0.001, 2.39, 7.043], [-0.001, 7.17, 7.043], [-1.69, 7.17, 8.796], [1.69, 2.39, 8.796], [-1.69, 2.39, 8.796], [-1.69, 4.78, 8.796], [-5.07, 4.78, 8.796], [1.69, 4.78, 8.796], [-3.38, 4.78, 10.484], [-6.757, 4.778, 10.489], [-0.003, 4.781, 10.489], [-3.368, 7.162, 10.446], [0.0, 2.389, 10.439], [-0.012, 7.178, 10.446], [-1.69, 7.17, 12.082], [1.697, 2.377, 12.044], [-1.697, 2.402, 12.043], [-1.717, 4.771, 12.252], [-5.04, 4.788, 12.261], [1.69, 4.78, 12.098], [-3.392, 11.953, 14.69], [-2.446, 9.586, 14.128], [-6.779, 14.338, 14.12], [-5.959, 11.876, 14.734], [-5.083, 9.559, 14.016], [-0.828, 12.021, 14.737], [-8.464, 11.948, 14.787], [-4.339, 14.314, 14.123], [-2.555, 13.14, 16.594], [-1.702, 10.76, 16.589], [-5.933, 15.513, 16.604], [-5.086, 13.137, 16.589], [-4.233, 10.76, 16.593], [-3.387, 8.382, 16.622], [-7.614, 13.164, 16.602], [-6.78, 10.737, 16.62], [-3.394, 11.949, 18.733], [-2.549, 9.559, 18.733], [-6.774, 14.339, 18.733], [-5.929, 11.949, 18.733], [-5.084, 9.559, 18.733], [-0.859, 11.949, 18.733], [-8.464, 11.949, 18.733], [-4.239, 14.339, 18.733], [-2.549, 13.144, 20.837], [-1.704, 10.754, 20.837], [-5.929, 15.534, 20.837], [-5.084, 13.144, 20.837], [-4.239, 10.754, 20.837], [-3.394, 8.364, 20.837], [-7.619, 13.144, 20.837], [-6.774, 10.754, 20.837]]}, "run_times": ["search of a film's placings with PET-MAD (62 atoms): 61 s on 16 vCPUs (AMD EPYC).", "r²SCAN+rVV10 relaxation of a slab, 5 runs (30 to 62 atoms): 43 to 179 s each on 16 vCPUs (AMD EPYC, Intel Xeon).", "r²SCAN+rVV10 levels of a slab (62 atoms): 33 s on 16 vCPUs (AMD EPYC)."]}